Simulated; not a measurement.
{"step": "Rh(CH3)(CO)2* → Rh(CO)2* + CH3*", "face": "Rh(111)", "about": "Part of a network of reactions for the thermal atomic layer deposition of Rh on itself. The slab was cut from the crystal at rev-vdW-DF2's lattice (a = 3.811 Å), and is 6.6 Å thick, with its lowest 50% of atoms held. In rev-vdW-DF2's tests of this slab with Cl, CO and an adatom, a finer k-mesh than the energies' moved an energy of adsorption by up to 0.01 eV (0.6%), a wider cell (where the site was the same) by 0.04 eV (2.1%), and more held layers by 0.06 eV (3.0%), where the percentages are of those energies' mean size. The clean slab has no moment in rev-vdW-DF2, but r²SCAN+rVV10 has a magnetic state that is 3 meV an atom lower, which isn't used.", "method": "Plane-wave PAW DFT in our DFT code. rev-vdW-DF2 made the structures and vibrations, from starts that learned potentials proposed, and r²SCAN+rVV10, optB88-vdW and RPBE are single points on those structures. optB88-vdW is close kin to rev-vdW-DF2, so their agreement shows little, and RPBE has no dispersion, so it binds large fragments too weakly. A star marks what is adsorbed. Each fragment is alone in its cell on a clean face, where a film that grows is crowded and rough. Energies are electronic, with no zero-point energy unless they say so. The slab is Rh64, with its lowest 32 atoms held, in a cell of 1.01 nm² by 25 Å, with a dipole correction. Its k-mesh is 2×2 shifted for structures and 3×3 shifted for energies, which are extrapolated from a Gaussian smearing of 0.2 eV. Each energy had a search for lower electronic states. rev-vdW-DF2's also tested for a magnet, and the other methods have spin only where it found one. Wavenumbers are with the slab held still, so by the reduced mass the stretch of a bond to one of its atoms is too low, by up to about half where that atom is much the lighter. Reactants and products are each at their lowest found, and apart, from runs that aren't among those timed here. Atoms count as bonded within 1.22 times the sum of their covalent radii plus 0.1 Å, and hollows of different stacking aren't told apart.", "search": "The learned potential PET-MAD began 18 scans and 40 guesses with the bonds half made, and refined the lowest, which it also tried at 24 other places. Another learned potential climbed from 32 copies of the lowest tops. DFT tried 3 of the lowest paths, and a lower one may exist. Moves between sites and conformers are taken to be faster than the step. One calculator jumped between all these structures, which is the likely cause of any warning on its trajectory's energy.", "known_errors": ["Against 15 barriers of small molecules on Ru, Rh, Ir and NiAl, derived from measurements (three are those of functionals that match molecular beams, one of them RPBE), the mean absolute error was 0.41 eV (46% of the mean size) in rev-vdW-DF2, 0.50 (55%) in r²SCAN+rVV10, 0.35 (39%) in optB88-vdW and 0.16 (18%) in RPBE. On average rev-vdW-DF2 put the 7 from the gas 0.56 eV (77%) too low, the 5 splittings on the surface 0.29 eV (31%) too low and the 3 recombinations 0.28 eV (22%) too high. In rev-vdW-DF2, 29 differences between them of over 0.2 eV (0.87 on average) were 58% off, and 86% had the right sign. So rev-vdW-DF2 missed our pass mark (0.2 eV and 25%, with differences under 50% off and 85% right in sign). RPBE met it. Trends between faces are barely tested. No measured case had a halogen, a precursor or a large ligand, or was on Mo or a silicide.", "In all 26 whole reactions that were checked against tabulated enthalpies (of metal halides, carbonyls and RuO₄), all four methods put the way from the gaseous precursor to the film too far uphill, by a mean 1.6 to 1.9 eV a molecule (47% to 57% of the mean size). Their spread doesn't show this error, and how it's shared among the steps is unknown.", "A random 162 steps were searched again on PET-MAD alone, about three times as hard and from another seed. In rev-vdW-DF2 its top was over 0.1 eV lower (about 14% of a typical barrier) in 24, and that much higher in 11. Only 10 of the lower ones were converged saddles that lead to the products, and those were at most 0.5 eV lower.", "As a test of the program alone, VASP made r²SCAN+rVV10 single points on the same structures for 1099 steps of smaller fragments without spin. Its barriers differed from our DFT code's by a mean 0.004 eV (0.6% of their mean size), and by at most 0.03."], "outcome": "The top is a saddle that was converged on DFT's forces, with a negative curvature along its mode. DFT relaxations from its two sides gave the structures before and after it. Those could stop at 0.05 eV/Å, so either may be a shelf and no true minimum.", "top_above_the_reactants_eV": {"rev-vdW-DF2": 0.27, "r²SCAN+rVV10": 0.26, "optB88-vdW": 0.3, "RPBE": 0.44, "range": "0.18 eV, 57% of their mean size (0.04 eV without RPBE)"}, "reaction_energy_eV": {"rev-vdW-DF2": -0.12, "r²SCAN+rVV10": -0.19, "optB88-vdW": 0.0, "RPBE": 0.12, "range": "0.31 eV, 288% of their mean size (0.19 eV without RPBE)", "signs": "differ, but only by RPBE's"}, "rates": {"about": "By transition-state theory, at kT/h over the highest in free energy of the top and the two sides, with no tunnelling, diffusion or count of equivalent paths. Where two fragments meet, a constant is per site, and is to be multiplied by both coverages. The adsorbate's atoms vibrate harmonically on a rigid slab, with imaginary modes and those under 50 cm⁻¹ raised to that, which understates the entropy of what is loosely bound.", "°C": [200, 300, 400], "forward": {"rev-vdW-DF2_zero_point_change_to_the_top_eV": -0.06, "rev-vdW-DF2_prefactor_over_the_top_at_300_°C_per_s": "1.8e+12", "log10_rate_constant_per_s": {"rev-vdW-DF2": [10.0, 10.4, 10.7], "r²SCAN+rVV10": [10.1, 10.5, 10.7], "optB88-vdW": [9.6, 10.1, 10.5], "RPBE": [8.1, 8.9, 9.4], "range": [2.0, 1.6, 1.3], "range_without_RPBE": [0.5, 0.4, 0.2]}}, "backward": {"rev-vdW-DF2_zero_point_change_to_the_top_eV": 0.02, "rev-vdW-DF2_prefactor_over_the_top_at_300_°C_per_s": "7.9e+12", "log10_rate_constant_per_s": {"rev-vdW-DF2": [8.5, 9.3, 9.8], "r²SCAN+rVV10": [7.9, 8.8, 9.4], "optB88-vdW": [9.4, 10.1, 10.5], "RPBE": [9.2, 9.9, 10.4], "range": [1.5, 1.3, 1.1], "range_without_RPBE": [1.5, 1.3, 1.1]}}}, "in_rev-vdW-DF2": {"apart": {"Rh(CH3)(CO)2*": "Rh to 3 Rh; C to 3 Rh; C to 1 Rh", "Rh(CO)2*": "Rh to 3 Rh; C to 1 Rh; C to 3 Rh", "CH3*": "C to 3 Rh"}, "along_the_path": {"before": {"eV_against_the_top_on_the_structures_mesh": -0.22, "parting_Rh1–C2_Å": 2.04, "bonded": "Rh to 3 Rh; C to 3 Rh; C to 1 Rh"}, "top": {"eV_against_the_top_on_the_structures_mesh": 0.0, "parting_Rh1–C2_Å": 2.44, "bonded": "Rh to 3 Rh; C to 1 Rh (×2); C to 3 Rh"}, "after": {"eV_against_the_top_on_the_structures_mesh": -0.13, "parting_Rh1–C2_Å": 3.19, "bonded": "Rh to 3 Rh; C to 2 Rh; H to 1 Rh; C to 3 Rh; C to 1 Rh"}}, "at_the_top": {"bonds_to_the_slab_Å": {"Rh1–Rh(s)": [2.52, 2.64, 2.67], "C2–Rh(s)": [2.11], "C6–Rh(s)": [2.0, 2.04, 2.13], "C8–Rh(s)": [2.0]}, "own_bonds_Å": {"Rh1–C2": 2.44, "C2–H3": 1.1, "C2–H4": 1.11, "Rh1–H5": 2.0, "C2–H5": 1.14, "Rh1–O7": 2.24, "C6–O7": 1.23, "Rh1–C8": 1.94, "C8–O9": 1.18}, "bader_charge_e": -0.49, "bader_charges_e": {"Rh1": 0.4, "C2": -0.19, "H3": 0.04, "H4": 0.03, "H5": -0.01, "C6": 0.59, "O7": -1.07, "C8": 0.81, "O9": -1.09}, "work_function_eV": {"clean": 5.43, "with_it": 5.34}, "d_band_centre_of_the_bonded_atoms_when_clean_eV": -1.77, "largest_move_of_a_slab_atom_Å": 0.25, "wavenumbers_cm-1": "58i 46 87 101 118 171 178 197 211 242 325 372 389 412 418 434 489 639 680 1197 1292 1366 1489 1786 2549 2868 2988", "structure_Å": "Rh1 0.00 0.00 2.16; C2 -2.27 0.90 2.26; H3 -2.29 1.97 2.51; H4 -3.28 0.45 2.33; H5 -1.72 0.38 3.11; C6 1.08 2.27 1.40; O7 0.90 2.01 2.59; C8 -0.41 -1.90 2.13; O9 -0.62 -2.70 2.96; Rh(s) -1.68 0.68 0.24; Rh(s) -0.26 -1.73 0.14; Rh(s) 1.13 0.65 0.00; Rh(s) -0.28 3.02 0.07; Rh(s) 2.45 2.99 0.12"}}, "doubts": ["Some of these results are doubtful; see the notes after them."], "notes_on_the_results": {"doubts": ["Rh(CH3)(CO)2* has a ligand that touches its Rh only by another atom than the usual C, which is 2.64 Å away.", "Rh(CO)2* has a ligand that touches its Rh only by another atom than the usual C, which is 2.59 Å away."]}, "run_times": ["a search for a fragment's poses with the learned potential PET-MAD (73 atoms): 1,086 s on 16 vCPUs (Intel Xeon).", "a search for a step's saddles with the learned potential PET-MAD (73 atoms): 2,173 s on 16 vCPUs (Intel Xeon).", "rev-vdW-DF2 search for a saddle and its ends in our DFT code, with the learned potential PET-MAD choosing the steps (73 atoms): 916 s on 16 vCPUs (AMD EPYC).", "rev-vdW-DF2 relaxation of a slab in our DFT code (64 atoms): 27 s on 16 vCPUs (AMD EPYC).", "rev-vdW-DF2 single point on a slab in our DFT code, with a search for lower electronic states, 3 runs (64 to 73 atoms): 18 to 462 s each on 16 vCPUs (AMD EPYC, Intel Xeon).", "r²SCAN+rVV10 single point on a slab in our DFT code, with a search for lower electronic states, 2 runs (64 to 73 atoms): 101 to 227 s each on 16 vCPUs (AMD EPYC, Intel Xeon).", "optB88-vdW single point on a slab in our DFT code, with a search for lower electronic states, 2 runs (64 to 73 atoms): 40 to 178 s each on 16 vCPUs (AMD EPYC, Intel Xeon).", "RPBE single point on a slab in our DFT code, with a search for lower electronic states, 2 runs (64 to 73 atoms): 29 to 42 s each on 16 vCPUs (AMD EPYC).", "searches for saddles and their ends with a learned potential, and not DFT (73 atoms): 32 s on one shared H100.", "rev-vdW-DF2 force constants of an adsorbate by finite differences in our DFT code, 2 runs (73 atoms): 327 to 514 s each on 16 vCPUs (AMD EPYC)."]}